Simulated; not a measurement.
{"formula": "Sr2InSi2", "space_group": "P4/mbm", "property": "optical response and colour of a metal", "method": {"name": "r²SCAN", "program": "dft", "known_error": "In our tests on 21 metals, its reflectance near 633 nm missed the measured one by 4 percentage points in the median, but by 19 to 28 in copper, TiN and AuAl₂, and in an earlier test by 38 in VN."}, "notes": ["The spectrum is that of independent particles, without local fields or spin–orbit coupling. The free electrons' damping isn't calculated, but taken as 0.1 eV. The transitions between bands are smeared by 0.1 eV, and their lifetimes, which would smooth peaks and dips, are left out.", "A reflectance is a flat surface's at normal incidence, and the colour is that of its mirror reflection in daylight. They and ε are means over polarisations. The film is free-standing and has that mean ε, and the sunlight is AM1.5G. The sphere is far smaller than the wavelength, and a value for a range is a mean over photon energy. The dip is the lowest clear local minimum from 390 to 750 nm, and its place is only rough.", "The lowest plasmon is taken as the first energy at which ε₁ rises through zero with an ε₂ under 2, or under 5 if that zero is sharp. The strongest peak of energy loss can lie far higher. Over 8 eV ε₁ often grazes zero, so the plasmon can be many eV wide, and another zero could have counted. Its energy hasn't been tested against measurement."], "values": {"unscreened_plasma_energy_of_free_electrons_eV": 3.37, "least_unscreened_plasma_energy_over_polarisations_eV": 2.56, "polarisation_of_plasmon_and_onset": "across c", "lowest_plasmon_eV": 12.17, "interband_onset_eV": null, "reflectance_percent": {"450 nm": 44, "550 nm": 51, "633 nm": 48, "650 nm": 47}, "permittivity_at_633_nm": {"ε1": 4.8, "ε2": 18}, "dip_in_reflectance": {"wavelength_nm": 440, "reflectance_percent": 43}, "interband_ε2": {"0.5 eV": 29, "0.75 eV": 28, "1 eV": 27, "1.25 eV": 18, "1.5 eV": 18, "2 eV": 19, "3 eV": 12, "5 eV": 6.0}, "colour_CIELAB": {"L*": 76, "a*": -4, "b*": 5, "C*": 6}, "sunlight_absorbed_by_an_opaque_piece_percent": 49, "daylight_through_a_10_nm_film_percent": 25, "width_of_hyperbolic_range_eV": 0.0, "absorption_of_a_small_sphere_in_water_um2_per_um3": {"400 to 700 nm": 17, "700 to 1350 nm": 7.3}, "mean_interband_ε2_from_800_to_2500_nm": 24}, "structure": {"cell": {"a": 7.431, "c": 4.804}, "sites": [["Sr", "4g", 0.1782, 0.6782, 0], ["In", "2b", 0, 0, 0.5], ["Si", "4h", 0.3875, 0.8875, 0.5]], "relaxed_in": "r²SCAN", "starting_structure": "a calculated one from the Alexandria database"}, "ground_state": {"method": "r²SCAN", "program": "dft", "energy_above_hull_meV_per_atom": 95, "magnetic_order": "none"}, "notes_on_the_results": {"notes": ["The free electrons' plasma energy is 3.37 eV (3.7 across c and 2.6 along c). The plasmon is given for light polarised across c, where the crystal conducts best. That polarisation's ε₁ first rises through zero at 0.74 eV, but with an ε₂ of 32 that is too damped to count as a plasmon. The lowest zero that is sharp, or has little loss, is the plasmon at 12.17 eV.", "Up to 8 eV, the mean ε₂ of the transitions between bands has local peaks of 29 at 0.8 eV, 20 at 2.1 eV and 6.9 at 5.4 eV. For light polarised across c, the ε₂ of the transitions between bands is already over 1 at 0.3 eV, the lowest energy that is looked at, so no onset is given. A clear window, in which it stays under 1 just above the plasmon, is looked for only where the plasmon lies under 5 eV.", "At 633 nm, by axis, ε is 6.8 + 22i across c and 0.89 + 9.7i along c. Depending on the polarisation, it reflects 52% across c and 40% along c, a contrast of 12 points.", "The absorption of a small sphere of it in water has no strong, clear peak between 0.5 and 5 eV, but rises to 97 μm² per μm³ by 5 eV. The sphere's plasmon needs ε₁ near −3.5 and a small ε₂.", "From 2.18 eV to 5.38 eV, ε₁ is negative for one polarisation and positive for another, and that is the widest of several such stretches. But to count as hyperbolic it has to be larger in size than ε₂ in both, and no such range is 0.05 eV wide. Within that stretch it comes nearest at 4.04 eV, where ε is −6.5 + 6.9i across c and 5.6 + 5.9i along c."]}, "run_times": {"this_property": ["r²SCAN single point with independent-particle optics (10 atoms, 216 k-points, 135 bands, k·p interpolation between the k-points): 2.2 min on 4 vCPUs (Intel Xeon)."]}}